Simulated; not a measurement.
{"formula": "BaLa4Ti4O15", "space_group": "P-3c1", "property": "orbital make-up of the electronic states", "method": {"name": "r²SCAN, with Löwdin's projections of the states", "program": "our DFT code", "known_error": "In our tests on 61 crystals, our DFT code and VASP agreed within 0.05 eV on a centre and 1 point on a share nine times in ten, but another choice of orbitals often changes a share by 10 to 60% of itself, and typically moves a centre by 0.1 eV, or by 0.3 for an early metal's d and 0.7 for a metal's p."}, "notes": ["Our DFT code projects the states on free atoms' orbitals, made orthogonal by Löwdin's method, and our own script averages over energy, so counts and shares are approximate.", "A shell's centre is the mean energy of the middle 80% of its filled states, over all its element's atoms, and its marks are the means around their 10% and 90% points. Its count includes its share of the bonds, so a formally empty shell has one too.", "What a shell has below the lowest energy that is counted, as in the 2s bands of N, O and F, is left out, so its count can be short.", "Energies are from the valence-band top, and states are counted down to −12 eV, or −17 for Ba 5p. A shell may have gaps between its marks, so its centre is a mean and needn't be a level. Weight in a distant band can pull a mark far out, and the centre too.", "The shares of the highest filled and the lowest empty state are means over any states that are degenerate with them. Those within 0.3 eV can differ, since a flatter band nearby can outweigh that state.", "The rest of the states lies in shells that aren't named, such as most elements' outer s, or in no orbital, as between the atoms. Most metals' empty p shells aren't projected on, so their neighbours' counts and shares take in part of that weight.", "The empty d shell of Ba is projected on for the shares, and not for the counts.", "The d shells of Ba and La are wide enough to take in part of the neighbours' states, so their weight in the filled states can be too high.", "The f shell of La is empty in the free atom, so its count is mixed in from other states, and its weight in the filled states depends much on the projection.", "These states are calculated without spin–orbit coupling, which would split Ba 5p.", "The remaining notes are on the crystal's structure and ground state.", "In a wide-gap oxide of Ti, V, Nb, Ta, Mo or W, the gap in r²SCAN is typically 0 to 15% below the measured edge of absorption, by our tests."], "structure": {"cell": {"a": 5.586, "c": 22.044}, "sites": [["Ba", "2a", 0, 0, 0.25], ["La", "4d", "1/3", "2/3", 0.0401], ["La", "4d", "1/3", "2/3", 0.3579], ["Ti", "4c", 0, 0, 0.0889], ["Ti", "4d", "1/3", "2/3", 0.1977], ["O", "6f", 0.4764, 0, 0.25], ["O", "12g", 0.1054, 0.3392, 0.4476], ["O", "12g", 0.1161, 0.3423, 0.6471]], "relaxed_in": "r²SCAN", "starting_structure": "a calculated one from the Alexandria database"}, "values": {"filled_shells": {"Ba 5p": {"electrons_per_atom": 5.9, "centre_eV": -9.8, "lower_mark_eV": -10.0, "upper_mark_eV": -7.2}, "La 5d": {"electrons_per_atom": 1.1, "centre_eV": -2.48, "lower_mark_eV": -3.7, "upper_mark_eV": -0.8}, "La 4f": {"electrons_per_atom": 0.2, "centre_eV": -1.54, "lower_mark_eV": -3.2, "upper_mark_eV": -0.4}, "Ti 3d": {"electrons_per_atom": 2.0, "centre_eV": -2.88, "lower_mark_eV": -3.9, "upper_mark_eV": -1.3}, "O 2p": {"electrons_per_atom": 4.9, "centre_eV": -1.92, "lower_mark_eV": -3.7, "upper_mark_eV": -0.4}}, "shares_within_0.3_eV_of_the_valence_band_top_percent": {"O 2p": 93, "La 5d": 2, "Ti 3d": 2, "La 4f": 1, "the rest": 2}, "shares_within_0.3_eV_of_the_conduction_band_bottom_percent": {"Ti 3d": 83, "O 2p": 11, "La 4f": 2, "La 5d": 2, "Ba 5d": 1, "the rest": 1}, "shares_of_the_highest_filled_state_percent": {"O 2p": 94, "Ti 3d": 3, "the rest": 2}, "shares_of_the_lowest_empty_state_percent": {"Ti 3d": 84, "O 2p": 10, "La 5d": 2, "La 4f": 1, "Ba 5d": 1, "the rest": 3}}, "ground_state": {"method": "r²SCAN", "program": "our DFT code", "energy_above_hull_meV_per_atom": 20, "magnetic_order": "none"}, "notes_on_the_results": {"notes": ["The highest energy at which Ba 5p holds most of the states is −9.47 eV, and the next band begins 5.20 eV above that.", "The remaining notes are on the crystal's structure and ground state.", "Another structure of this formula, one from the Materials Project in space group P3c1, lies 9 meV per atom below the crystal."]}, "run_times": {"this_property": ["Our DFT code, r²SCAN single point with density of states, 2 runs (48 atoms, 75 k-points, 432-point k-mesh for the density of states): 70 s to 2.2 min each on 16 vCPUs.", "Of these, the runs added for the analysis of the shells (methods run: r²SCAN) used 19 vCPU-minutes.", "Of these, the runs added for the analysis of the band edges (methods run: r²SCAN) used 35 vCPU-minutes.", "A calculation may also rest on runs that weren't added for it."]}}